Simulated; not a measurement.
{"formula": "GdGaF6", "space_group": "R-3", "property": "refractive index and optical absorption", "method": {"name": "r²SCAN by independent particles, moved to HSE06's gap, without excitons, local fields, phonons or spin–orbit coupling", "program": "dft", "known_error": "We have no test on magnets, and in our tests on 54 other crystals with direct gaps over 1.2 eV, it missed the refractive index measured below the gap by 3% on average."}, "notes": ["In a magnet one shift for all transitions is crude, and those within an ion's own shell, which colour many such crystals, are missing. r²SCAN misplaces the f levels of Gd, so the transitions from or to them are unreliable.", "The onsets rest on HSE06's gap, which is too narrow in such halides, and leave out excitons, which lower a real edge and so take back part of that error. In our tests on five, that gap lay from 1.5 eV under the measured edge of absorption to 0.3 above it.", "Coordinates of k are in the reciprocal axes of the conventional cell.", "The remaining notes are on the crystal's structure and ground state.", "The gap of a halide in r²SCAN is typically 25 to 35% too narrow, by our tests.", "r²SCAN can choose the wrong magnetic order, or give one to a crystal that really has none."], "caution": "The crystal's structure or ground state is in some doubt; see the notes after the results.", "values": {"refractive_index_at_long_wavelengths": 1.43, "electronic_permittivity": 2.04, "refractive_index_at_589_nm": 1.44, "refractive_index_at_589_nm_by_polarisation": {"across c": 1.43, "along c": 1.44}, "birefringence_at_long_wavelengths": 0.002, "birefringence_at_589_nm": 0.002, "abbe_number": 110, "onset_of_direct_absorption_at_1_per_μm_eV": 9.2, "onset_above_band_gap_eV": 0.25, "onset_of_direct_absorption_at_10_per_μm_eV": 10.29, "direct_absorption_at_589_nm_per_μm": 0, "efficiency_of_an_ideal_solar_cell_0.5_μm_thick_by_direct_absorption_percent": 0.0}, "structure": {"cell": {"a": 5.411, "c": 14.338}, "sites": [["Gd", "3a", 0, 0, 0], ["Ga", "3b", 0, 0, 0.5], ["F", "18f", 0.0315, 0.4042, 0.2432]], "relaxed_in": "r²SCAN", "starting_structure": "a calculated one, made by putting other elements into a structure from the Materials Project or the Crystallography Open Database and relaxing it with the learned potential PET-OMat"}, "ground_state": {"method": "r²SCAN", "program": "dft", "energy_above_hull_meV_per_atom": 56, "magnetic_order": "ferromagnetic", "kind_of_order_is_decided_in_this_method": false}, "notes_on_the_results": {"notes": ["Every transition is moved up by 2.29 eV, which makes the least direct gap 9.11 eV, as in HSE06. The band gap in HSE06 is 8.95 eV, and without phonons nothing is absorbed between the two.", "The transition across r²SCAN's least direct gap, at the zone-boundary point k = (0.5, 0, 0.5), is forbidden or nearly so: its Kane energy 2|p|²/m is under 0.01 eV. No transition at that point up to 3.0 eV higher has a mean Kane energy of 1 eV.", "The polarisations' onsets lie close together: their spread, from where one reaches 1 per μm to where all do, is 0.01 eV.", "Up to 16 eV, the mean ε₂, smoothed by 0.1 eV, has peaks of 2.3 at 11.3 eV, 1.9 at 12.8 eV and 2.1 at 14.0 eV.", "The remaining notes are on the crystal's structure and ground state.", "The magnetic order is undecided, since the lowest states are too close to rank with confidence.", "The gap depends on the order: in r²SCAN and on the same k-points, another state, with opposed spins and no net moment, has a gap that is 0.06 eV wider."]}, "run_times": {"this_property": ["HSE06 single point with band energies (8 atoms, 50 k-points, bands at 3 k-points, spin-polarised): 14 s on 16 vCPUs (AMD EPYC).", "r²SCAN single point with independent-particle optics (8 atoms, 392 k-points, 82 bands, k·p interpolation between the k-points, spin-polarised): 69 s on 4 vCPUs (AMD EPYC).", "r²SCAN single point with independent-particle optics (8 atoms, 392 k-points, 1 k-point for the optics, 32 empty bands, spin-polarised): 48 s on 4 vCPUs (AMD EPYC).", "Together these used 12 vCPU-minutes."]}}